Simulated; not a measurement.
{"formula": "K2CuIn3Se6", "space_group": "C2/c", "property": "relaxed structure and ground state", "method": {"name": "B3LYP", "program": "dft", "in_general": "The crystal is relaxed with density functional theory in a plane-wave PAW code, using B3LYP, a hybrid functional that was fitted to molecules, with a fifth of exact exchange, with spin. DFT starts from a learned potential's guess (PET-MAD or PET-OMat) where that lies near the starting structure, and from the starting structure too where the guess goes far. A few collinear magnetic orders are tried wherever a moment survives, and the relaxation keeps the starting symmetry unless such an order lowers it. All this is at 0 K, for perfectly ordered crystals, without zero-point energy, spin–orbit coupling, a Hubbard U or long-range dispersion forces. Here r²SCAN relaxes each crystal first and searches its magnetic orders. B3LYP then relaxes it again on a coarser k-mesh, and its energy is corrected to the usual mesh by the change that r²SCAN shows between the two. In HSE06, where we tested it, that leaves an error of about 2 meV per atom in an insulator, and up to 20 in a metal. Where both functionals give a crystal no moments and a gap of over 0.15 eV, and r²SCAN shows that the coarser mesh displaces its structure, that is corrected in the same way."}, "structure": {"cell": {"a": 11.781, "b": 11.834, "c": 21.932, "beta": 97.84}, "sites": [["K", "8f", 0.0594, 0.166, 0.0808], ["K", "8f", 0.1454, 0.4614, 0.4192], ["Cu", "8f", 0.2503, 0.1859, 0.75], ["In", "4e", 0, 0.0604, 0.25], ["In", "4e", 0, 0.567, 0.25], ["In", "8f", 0.0347, 0.1866, 0.8845], ["In", "8f", 0.2164, 0.4355, 0.6159], ["Se", "8f", 0.0645, 0.319, 0.542], ["Se", "8f", 0.104, 0.4282, 0.1805], ["Se", "8f", 0.1202, 0.0595, 0.6801], ["Se", "8f", 0.1385, 0.2002, 0.3193], ["Se", "8f", 0.1564, 0.3134, 0.8198], ["Se", "8f", 0.1699, 0.0533, 0.9579]], "relaxed_in": "B3LYP", "starting_structure": "a measured one from the Crystallography Open Database", "before_relaxation": {"space_group": "C2/c", "cell": {"a": 11.445, "b": 11.495, "c": 21.263, "beta": 97.68}, "sites": [["K", "8f", 0.0791, 0.1844, 0.0826], ["K", "8f", 0.1632, 0.4406, 0.4174], ["Cu", "8f", 0.2488, 0.1874, 0.75], ["In", "4e", 0, 0.061, 0.25], ["In", "4e", 0, 0.5635, 0.25], ["In", "8f", 0.0342, 0.1876, 0.8851], ["In", "8f", 0.2164, 0.4371, 0.6147], ["Se", "8f", 0.0756, 0.309, 0.5404], ["Se", "8f", 0.1019, 0.4243, 0.1793], ["Se", "8f", 0.1211, 0.058, 0.6795], ["Se", "8f", 0.137, 0.2011, 0.3208], ["Se", "8f", 0.1568, 0.3178, 0.8204], ["Se", "8f", 0.1812, 0.0665, 0.9599]]}}, "values": {"volume_Å3_per_atom": 31.55, "density_g_per_cm3": 4.21, "formation_energy_eV_per_atom": -0.942, "band_gap_eV": 1.95, "least_direct_gap_eV": 1.95, "magnetic_order": "none"}, "measured": ["Measured at an unlisted temperature: a = 11.445 Å, b = 11.495 Å, c = 21.263 Å and β = 97.68° (Ma et al., Inorganic Chemistry, 2003; COD 4313155). The relaxed volume is 9.3% larger. In the measured cell, the relaxed fractional coordinates put the farthest atom 0.32 Å from its measured place. One K atom's nearest Cu in the measured crystal lies at 4.10 Å, and in the relaxed one those two lie 4.42 Å apart. Either the calculation or the measurement may be at fault, since published coordinates are often much less sure than the cell."], "notes_on_the_results": {"notes": ["Relaxed K₂CuIn₃Se₆: space group C2/c, 48 atoms in the primitive cell, 31.55 Å³ per atom, 4.21 g/cm³", "Neighbours: K1 and K2 have 7 Se at 3.40 to 3.79 Å. Cu has 4 Se (2 at 2.51 and 2 at 2.53 Å) [CuSe₄ tetrahedron, angles 106 to 117°]. In1, In2, In3 and In4 have 4 Se at 2.62 to 2.65 Å [InSe₄ tetrahedron, angles 103 to 115°]. Se1 and Se6 have 2 In at 2.63 Å (105° apart) and 3 K at 3.40 to 3.76 Å. Se2, Se3, Se4 and Se5 have 1 Cu at 2.51 to 2.53 Å, 2 In at 2.62 to 2.65 Å and 2 K at 3.43 to 3.79 Å.", "Formation energy: −0.942 eV per atom, from bcc K (space group Im-3m), fcc Cu (space group Fm-3m), tetragonal In (space group I4/mmm) and trigonal Se (space group P3_121).", "Magnetism: no moments.", "r²SCAN had relaxed the crystal to 29.52 Å³ per atom.", "Band gap (B3LYP): 1.95 eV, direct, at Γ. On this structure r²SCAN's gap is 0.93 eV, and direct."]}, "run_times": {"this_calculation": ["The learned potential PET-MAD, first guess at the structure, which DFT may not use (48 atoms): 8 s on 4 vCPUs (AMD EPYC).", "r²SCAN single point, 4 runs (48 atoms): from 18 s (9 k-points, spin-polarised) to 75 s (64 k-points) on 16 vCPUs, summing to 2.9 min.", "r²SCAN single point, 2 runs (48 atoms, 4 k-points): 97 s to 2.0 min each on 4 vCPUs (Intel Xeon).", "r²SCAN relaxation, 3 runs (48 atoms): from 26 s (4 k-points, 4 steps) to 3.9 min (64 k-points, 7 steps) on 16 vCPUs, summing to 4.8 min.", "B3LYP relaxation (48 atoms, 4 k-points, 8 steps): 4.5 min on 32 vCPUs (AMD EPYC).", "B3LYP single point, 2 runs (48 atoms, 4 k-points): 42 to 66 s each on 32 vCPUs (AMD EPYC).", "r²SCAN single point with band energies, 2 runs (48 atoms, 18 k-points): 55 s (bands at 23 k-points) and 1.8 min (bands at 51 k-points) on 16 vCPUs.", "B3LYP single point with band energies (48 atoms, 4 k-points, bands at 1 k-point): 81 s on 32 vCPUs (AMD EPYC).", "Together these used 7.1 vCPU-hours."]}}